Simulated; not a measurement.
{"property": "cleavage", "host": "Cu3Sn", "host_structure": "D0a", "plane": "(0 1 1)", "series": ["The cleavage of D0a Cu3Sn", "The cleavage of D0a crystals on (0 1 1)"], "definition": "The work of separation is the energy to part the crystal at a cut, per unit area, and so is the sum of the two new faces' energies. The rigid one moves the two sides apart with no atom relaxed, and the traction is its slope with the opening. The cut is the one with the lowest relaxed work that was found in the plane's own cell, and the lowest work also counts any wider cell that was searched. Griffith's toughness is the stress intensity at which a sharp mode-I crack on this plane releases the lowest work, by anisotropic elasticity in plane strain. It is given as a range over the directions of the crack's front. It leaves out lattice trapping and plastic flow, so a ductile metal's real toughness is far higher. The z axis is the plane's normal, so a slab's upper face is (0 1 1).", "method": "r²SCAN in VASP 6.6.1 (a patched build), on 40 atoms that are 16.0 Å thick, in a cell of 5.47 × 6.42 Å, with about 12.5 Å of vacuum once they're apart. The learned potential PET-MAD ranked 21 cuts of the plane's own cell, and searched the lowest for other forms, in 160 relaxations from shakes and bursts of heat. No wider cell was searched. r²SCAN then relaxed the starts that are listed, and every value and structure here is DFT's. No atom was added or removed, and a reconstruction of a longer period would be missed. Proposed forms in which a layer peels off were left out, since in a metastable crystal they begin another phase. So were clean faces on which the search's heat or hard shakes had put an atom on another element's site, or sunk one metal below another, which takes diffusion. The slab's middle, with 12 of its atoms, was held as in the crystal. The rest was relaxed on 16 k-points, and the energy is on 36 k-points, with Methfessel–Paxton smearing of 0.2 eV and, where its faces differ, a dipole correction. A relaxation had that only if the slab has a gap and its two vacuum levels differ by over 1 eV. The closed cell has the same points in the plane, and its cut was opened by lengthening its third vector, with fewer points along that as it opens, which can move the curve's tail by up to 3% of the work. All values are from plane waves to 600 eV and the PAW datasets Cu_GW and Sn_d_GW. Stresses were corrected for the basis's Pulay stress. The clean cells were run without spin. PBEsol, RPBE and r²SCAN+rVV10 repeated the key energies, and the traction at r²SCAN's peak, as single points on its structures, strained to their own lattices, but for r²SCAN+rVV10, which is on r²SCAN's. The other functionals had the starting moments of r²SCAN's magnetic states, and tried no others. Bader's charges are from critic2. Neighbours are listed out to 3.14 Å, or to 1.22 times the nearest one's distance if that is more, and gaps are those on the k-mesh. There is no spin–orbit coupling, zero-point motion or temperature.", "known_errors": "The main method missed its check against published measurements, most of them taken from abstracts or at second hand: Griffith's toughness was off by 64% (1.3 MPa√m) at the median of 12 measured planes of metallic crystals, and too low in 9, as plastic flow adds to the real one, and the order was right in 60% of the pairs whose measurements differ by over 30%. The plane of lowest toughness was one that is seen to cleave most readily in 36 of 47 crystals. In a sample of planes, a finer k-mesh or a thicker slab moved the work by under 1%, but by 3% where a face reconstructs deeply. Single points in a second code, our DFT code, on the same structures gave most works within 2%, and all within about 4%. With dispersion a slab still attracts its images: twice the vacuum raised such functionals' works by up to 0.013 J/m², which is 3% of a layered crystal's. A harder search of the wider cells was then added wherever a wider form competes, except in metallic elements, but such a plane may have a still lower one. The traction is that of the cut of the lowest rigid work, and on the learned potential another cut's peak is over 10% lower in 4% of planes.", "rigid_work_of_separation_J_per_m2": {"r2SCAN": 2.76, "PBEsol": 2.95, "RPBE": 1.973, "r2SCAN+rVV10": 3.31}, "relaxed_work_of_separation_J_per_m2": {"r2SCAN": 2.33, "PBEsol": 2.55, "RPBE": 1.653, "r2SCAN+rVV10": 2.87}, "agreement_on_the_lowest_work": "The methods span 1.22 J/m², or 52% of their mean size.", "peak_traction_GPa": {"r2SCAN": 16.5, "PBEsol": 18.0, "RPBE": 13.0, "r2SCAN+rVV10": 18.0}, "agreement_on_the_traction": "The methods span 5 GPa, or 31% of their mean size.", "opening_at_the_peak_r2SCAN_ang": 0.6, "Griffith_toughness_r2SCAN_MPa_sqrt_m": [0.57, 0.59], "stiffness_along_the_normal_r2SCAN_GPa": 204, "cut": {"bonds_broken_in_the_cell": "2 Cu–Cu of 2.61 Å, 4 Cu–Cu of 2.62 Å, 4 Cu–Sn of 2.70 Å, 2 Cu–Sn of 2.74 Å, 4 Cu–Sn of 2.76 Å, 4 Cu–Cu of 2.95 Å", "outermost_atoms": "2 Cu on both faces", "gap_between_its_atomic_planes_ang": 0.61, "bonds_broken_per_nm2": 56.9, "rigid_work_per_broken_bond_r2SCAN_eV": 0.3}, "perfect_crystal_r2SCAN": {"space_group": "Pmmn (59)", "conventional_cell_to_which_the_indices_refer": {"a_ang": 5.471, "b_ang": 4.285, "c_ang": 4.781}, "atoms": [{"element": "Cu", "neighbours_ang": "1 Cu at 2.575, 2 Cu at 2.606, 2 Cu at 2.625, 1 Cu at 2.702, 2 Sn at 2.703, 1 Sn at 2.734, 1 Sn at 2.758, 1 Cu at 2.769, 1 Cu at 2.954", "bader_charge_e": -0.09}, {"element": "Sn", "neighbours_ang": "4 Cu at 2.703, 4 Cu at 2.739, 2 Cu at 2.745, 2 Cu at 2.758", "bader_charge_e": 0.27}, {"element": "Cu", "neighbours_ang": "2 Cu at 2.575, 4 Cu at 2.625, 4 Sn at 2.744, 2 Cu at 2.954", "bader_charge_e": -0.09}]}, "starts_on_the_coarser_mesh_r2SCAN": [{"start": "the rigid cut", "work_J_per_m2": 2.33, "ended": "as the one given"}, {"start": "the rigid cut", "cut": {"bonds_broken_in_the_cell": "4 Cu–Cu of 2.58 Å, 6 Cu–Cu of 2.61 Å, 4 Cu–Cu of 2.62 Å, 4 Cu–Sn of 2.70 Å, 4 Cu–Sn of 2.73 Å, 2 Cu–Sn of 2.74 Å", "outermost_atoms": "2 Cu on both faces", "shape": "the sides interlock by 0.61 Å"}, "work_J_per_m2": 2.61}, {"start": "the rigid cut", "cut": {"bonds_broken_in_the_cell": "2 Cu–Cu of 2.58 Å, 2 Cu–Cu of 2.61 Å, 4 Cu–Cu of 2.62 Å, 4 Cu–Sn of 2.70 Å, 2 Cu–Sn of 2.73 Å, 2 Cu–Sn of 2.74 Å, 2 Cu–Sn of 2.76 Å, 2 Cu–Cu of 2.95 Å", "outermost_atoms": "2 Cu on the upper face and 1 Sn on the lower", "gap_between_its_atomic_planes_ang": 1.0}, "work_J_per_m2": 2.52}, {"start": "a shake of the best", "work_J_per_m2": 2.33}], "relaxed_slab_r2SCAN": {"work_function_eV": 4.35, "outermost_atoms_of_either_face": [{"element": "Cu", "depth_ang": 0.0, "moved_outwards_ang": -0.3, "moved_sideways_ang": 0.09, "neighbours_ang": "1 Cu at 2.437, 2 Cu at 2.506, 2 Sn at 2.596, 1 Cu at 2.658, 1 Cu at 2.813", "bader_charge_e": -0.08}, {"element": "Sn", "depth_ang": 0.42, "moved_outwards_ang": 0.28, "moved_sideways_ang": 0.03, "neighbours_ang": "2 Cu at 2.596, 1 Cu at 2.654, 4 Cu at 2.821, 2 Cu at 3.056", "bader_charge_e": 0.24}, {"element": "Cu", "depth_ang": 0.99, "moved_outwards_ang": -0.15, "moved_sideways_ang": 0.19, "neighbours_ang": "2 Cu at 2.504, 2 Cu at 2.524, 2 Cu at 2.541, 1 Sn at 2.705, 2 Sn at 2.819", "bader_charge_e": -0.11}, {"element": "Sn", "depth_ang": 1.08, "moved_outwards_ang": 0.21, "moved_sideways_ang": 0.19, "neighbours_ang": "2 Cu at 2.595, 1 Cu at 2.705, 2 Cu at 2.748, 2 Cu at 2.784, 1 Cu at 2.815, 2 Cu at 2.934", "bader_charge_e": 0.24}, {"element": "Cu", "depth_ang": 1.26, "moved_outwards_ang": -0.11, "moved_sideways_ang": 0.16, "neighbours_ang": "2 Cu at 2.508, 1 Sn at 2.654, 2 Cu at 2.669, 1 Sn at 2.694, 2 Cu at 2.743, 2 Sn at 2.748", "bader_charge_e": -0.12}], "structure": {"cell_ang": [[5.471, 0.0, 0.0], [0.0, 6.42, 0.0], [0.0, 0.0, 27.8]], "atoms_ang": ["Cu -1.329 -1.917 6.550", "Cu -4.142 -1.917 6.550", "Sn 0.000 -4.108 6.967", "Cu -2.735 -3.737 7.538", "Cu 0.000 -6.624 7.810", "Sn -2.735 -6.441 7.628", "Cu -1.321 -8.633 8.969", "Cu -4.150 -8.633 8.969", "Cu -1.320 -4.791 9.367", "Cu -4.151 -4.791 9.367", "Sn 0.000 -6.879 10.493", "Cu -2.735 -6.770 10.423", "Cu 0.000 -9.649 10.924", "Sn -2.735 -9.509 11.043", "Cu -1.351 -11.587 12.026", "Cu -4.120 -11.587 12.026", "Cu -1.385 -7.701 12.632", "Cu -4.086 -7.701 12.632", "Sn 0.000 -9.796 13.631", "Cu -2.735 -9.643 13.768", "Cu 0.000 -12.504 14.081", "Sn -2.735 -12.351 14.218", "Cu -1.351 -14.446 15.217", "Cu -4.120 -14.446 15.217", "Cu -1.385 -10.561 15.823", "Cu -4.086 -10.561 15.823", "Sn 0.000 -12.638 16.806", "Cu -2.735 -12.498 16.925", "Cu 0.000 -15.377 17.426", "Sn -2.735 -15.268 17.356", "Cu -1.416 -17.357 18.482", "Cu -4.055 -17.357 18.482", "Cu -1.415 -13.514 18.879", "Cu -4.056 -13.514 18.879", "Sn 0.000 -15.706 20.221", "Cu -2.735 -15.523 20.038", "Cu 0.000 -18.410 20.310", "Sn -2.735 -18.040 20.881", "Cu -1.407 -20.230 21.299", "Cu -4.064 -20.230 21.299"]}}, "run_times": ["r²SCAN relaxation of the crystal, in VASP (8 atoms): 1,254 s on 32 vCPUs (AMD EPYC).", "a search of cuts and their faces on the learned potential PET-MAD, 2 runs (40 atoms): 438 to 629 s each on 16 vCPUs (AMD EPYC, Intel Xeon).", "r²SCAN relaxation of a slab, in VASP, 4 runs (40 atoms): 4,861 to 6,273 s each on 32 vCPUs (AMD EPYC, Intel Xeon).", "r²SCAN relaxation of a slab, from a shake, in VASP (40 atoms): 3,547 s on 32 vCPUs (AMD EPYC).", "r²SCAN single point of a slab, in VASP, 5 runs (40 atoms): 1,136 to 8,178 s each on 32 vCPUs (AMD EPYC, Intel Xeon).", "r²SCAN single point of the closed cell, in VASP (40 atoms): 1,383 s on 32 vCPUs (AMD EPYC).", "r²SCAN single point of a partly opened cut, in VASP, 11 runs (40 atoms): 1,489 to 5,726 s each on 32 vCPUs (AMD EPYC, Intel Xeon).", "PBEsol relaxation of the crystal, in VASP (8 atoms): 217 s on 32 vCPUs (AMD EPYC).", "PBEsol single point of the closed cell, in VASP (40 atoms): 1,508 s on 32 vCPUs (AMD EPYC).", "PBEsol single point of a slab, in VASP, 2 runs (40 atoms): 1,206 to 1,210 s each on 32 vCPUs (AMD EPYC, Intel Xeon).", "PBEsol single point of a partly opened cut, in VASP (40 atoms): 756 s on 32 vCPUs (Intel Xeon).", "RPBE relaxation of the crystal, in VASP (8 atoms): 342 s on 32 vCPUs (AMD EPYC).", "RPBE single point of the closed cell, in VASP (40 atoms): 733 s on 32 vCPUs (Intel Xeon).", "RPBE single point of a slab, in VASP, 2 runs (40 atoms): 1,257 to 1,484 s each on 32 vCPUs (AMD EPYC).", "RPBE single point of a partly opened cut, in VASP (40 atoms): 1,181 s on 32 vCPUs (AMD EPYC).", "r²SCAN+rVV10 single point of the closed cell, in VASP (40 atoms): 1,609 s on 32 vCPUs (AMD EPYC).", "r²SCAN+rVV10 single point of a slab, in VASP, 2 runs (40 atoms): 2,413 to 2,633 s each on 32 vCPUs (AMD EPYC, Intel Xeon).", "r²SCAN+rVV10 single point of a partly opened cut, in VASP (40 atoms): 1,943 s on 32 vCPUs (AMD EPYC).", "r²SCAN phonons and stiffness of the unstrained crystal, in VASP (32 atoms): 18,027 s on 32 vCPUs (AMD EPYC)."]}